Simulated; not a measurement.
{"series": "Core levels after a step on α-cristobalite SiO₂(101) with 4.9 single silanols per nm²: first VOCl₃ binds at O–H and loses Cl as HCl; and in this step HY replaces the grafted group's Cl with Y, releasing HCl", "what_changes": "the molecule HY", "about": "These values are gathered from the members' own records, and the series may have further members that aren't given here. A pair of members is compared in the methods that have both. The methods disagree on it if two put it in opposite orders, each by more than any stated margin, and it's otherwise too close to tell if one is within that margin. Signs are counted likewise. A percentage is null where the mean size is within the margin. Agreement between methods doesn't show that they're right.", "quantities": [{"quantity": "V 2p3/2 binding energy from the clean face's vacuum level, in eV", "methods_and_checks": ["Plane-wave PAW DFT in VASP 6.6.1, as the difference of total energies with and without a core hole, corrected on a surface for the hole's periodic images. Each functional takes the same structure, which r²SCAN+rVV10 in our DFT code relaxed, mostly from a learned potential's proposal. Each element's binding energies are tied to one measured line, so the functionals' agreement on their size shows little, and it's their changes between members that test them. The runs have a frozen core, and on our test molecules r²SCAN's 2p shifts of Al, Si, P and S were on average 6 to 7% larger than all-electron PySCF's, by up to 0.6 eV, and some metals' were off by as large a share or more. A small shift whose initial- and final-state parts nearly cancel can be off by a larger one. A member with unlike atoms of an element gives the sort that its note names. Unless the quantity names an element, that atom can be of another element from one member to the next, as the one that binds comes first. Outside metals each face has its own zero, its vacuum level, so a change of binding energy between faces includes that of their potentials, and spectra wouldn't show it as it stands. Members can differ in their site and coverage, and their own records have the known errors."], "members": [{"member": "H₂O", "note": "2p3/2 of V in ClHO2V, bonded to 2 O and Cl, and to O of the surface; its own record has a doubt; its sort is unchecked against measurements. Its energy was slow to settle, probably as electrons drifted into a level that the hole pulls down, so every functional's value may include some or all of that transfer. Its values, but for PBEsol's, are from a second start, which stops sooner, with less transfer of electrons, and where a transfer is real the first may be the better.", "r²SCAN": 523.49, "HSE06": 523.66, "PBEsol": 522.93}, {"member": "NH₃", "note": "2p3/2 of V in ClH2NOV, bonded to O, N and Cl, and to O of the surface; its own record has a doubt; its sort is unchecked against measurements. Its energy was slow to settle, probably as electrons drifted into a level that the hole pulls down, so every functional's value may include some or all of that transfer.", "r²SCAN": 523.2, "HSE06": 523.31, "PBEsol": 522.68}], "agreement": {"margin": 0.1, "all methods": {"on_each_member's_sign": {"agree": 2, "disagree": 0}, "on_each_pair's_order": {"agree": 1, "disagree": 0}}, "HSE06 against r²SCAN": {"on_each_member's_sign": {"agree": 2, "disagree": 0}, "on_each_pair's_order": {"agree": 1, "disagree": 0}, "mean_difference": 0.14, "mean_absolute_difference_as_percent_of_the_mean_size": 0.0, "mean_absolute_difference_in_changes_between_members_as_percent_of_their_mean_size": 20.7}, "PBEsol against r²SCAN": {"on_each_member's_sign": {"agree": 2, "disagree": 0}, "on_each_pair's_order": {"agree": 1, "disagree": 0}, "mean_difference": -0.54, "mean_absolute_difference_as_percent_of_the_mean_size": 0.1, "mean_absolute_difference_in_changes_between_members_as_percent_of_their_mean_size": 13.8}}}, {"quantity": "Cl 2p3/2 binding energy from the clean face's vacuum level, in eV", "methods_and_checks": ["Plane-wave PAW DFT in VASP 6.6.1, as the difference of total energies with and without a core hole, corrected on a surface for the hole's periodic images. Each functional takes the same structure, which r²SCAN+rVV10 in our DFT code relaxed, mostly from a learned potential's proposal. Each element's binding energies are tied to one measured line, so the functionals' agreement on their size shows little, and it's their changes between members that test them. The runs have a frozen core, and on our test molecules r²SCAN's 2p shifts of Al, Si, P and S were on average 6 to 7% larger than all-electron PySCF's, by up to 0.6 eV, and some metals' were off by as large a share or more. A small shift whose initial- and final-state parts nearly cancel can be off by a larger one. A member with unlike atoms of an element gives the sort that its note names. Unless the quantity names an element, that atom can be of another element from one member to the next, as the one that binds comes first. Outside metals each face has its own zero, its vacuum level, so a change of binding energy between faces includes that of their potentials, and spectra wouldn't show it as it stands. Members can differ in their site and coverage, and their own records have the known errors."], "members": [{"member": "H₂O", "note": "2p3/2 of Cl in ClHO2V, bonded to V; its sort is unchecked against measurements", "r²SCAN": 205.1, "HSE06": 205.18, "PBEsol": 205.08}, {"member": "NH₃", "note": "2p3/2 of Cl in ClH2NOV, bonded to V; its sort is unchecked against measurements", "r²SCAN": 204.94, "HSE06": 205.0, "PBEsol": 204.93}], "agreement": {"margin": 0.1, "all methods": {"on_each_member's_sign": {"agree": 2, "disagree": 0}, "on_each_pair's_order": {"agree": 1, "disagree": 0}}, "HSE06 against r²SCAN": {"on_each_member's_sign": {"agree": 2, "disagree": 0}, "on_each_pair's_order": {"agree": 1, "disagree": 0}, "mean_difference": 0.07, "mean_absolute_difference_as_percent_of_the_mean_size": 0.0, "mean_absolute_difference_in_changes_between_members_as_percent_of_their_mean_size": 12.5}, "PBEsol against r²SCAN": {"on_each_member's_sign": {"agree": 2, "disagree": 0}, "on_each_pair's_order": {"agree": 1, "disagree": 0}, "mean_difference": -0.015, "mean_absolute_difference_as_percent_of_the_mean_size": 0.0, "mean_absolute_difference_in_changes_between_members_as_percent_of_their_mean_size": 6.2}}}, {"quantity": "O 1s binding energy from the clean face's vacuum level, in eV", "methods_and_checks": ["Plane-wave PAW DFT in VASP 6.6.1, as the difference of total energies with and without a core hole, corrected on a surface for the hole's periodic images. Each functional takes the same structure, which r²SCAN+rVV10 in our DFT code relaxed, mostly from a learned potential's proposal. Each element's binding energies are tied to one measured line, so the functionals' agreement on their size shows little, and it's their changes between members that test them. The runs have a frozen core, and on our test molecules r²SCAN's 2p shifts of Al, Si, P and S were on average 6 to 7% larger than all-electron PySCF's, by up to 0.6 eV, and some metals' were off by as large a share or more. A small shift whose initial- and final-state parts nearly cancel can be off by a larger one. A member with unlike atoms of an element gives the sort that its note names. Unless the quantity names an element, that atom can be of another element from one member to the next, as the one that binds comes first. Outside metals each face has its own zero, its vacuum level, so a change of binding energy between faces includes that of their potentials, and spectra wouldn't show it as it stands. Members can differ in their site and coverage, and their own records have the known errors."], "members": [{"member": "H₂O", "note": "1s of O in ClHO2V, bonded to H and V; its sort is unchecked against measurements", "r²SCAN": 537.8, "HSE06": 537.83, "PBEsol": 537.77}, {"member": "NH₃", "note": "1s of O in ClH2NOV, bonded to V; its sort is unchecked against measurements", "r²SCAN": 537.33, "HSE06": 537.41, "PBEsol": 537.4}], "agreement": {"margin": 0.1, "all methods": {"on_each_member's_sign": {"agree": 2, "disagree": 0}, "on_each_pair's_order": {"agree": 1, "disagree": 0}}, "HSE06 against r²SCAN": {"on_each_member's_sign": {"agree": 2, "disagree": 0}, "on_each_pair's_order": {"agree": 1, "disagree": 0}, "mean_difference": 0.055, "mean_absolute_difference_as_percent_of_the_mean_size": 0.0, "mean_absolute_difference_in_changes_between_members_as_percent_of_their_mean_size": 10.6}, "PBEsol against r²SCAN": {"on_each_member's_sign": {"agree": 2, "disagree": 0}, "on_each_pair's_order": {"agree": 1, "disagree": 0}, "mean_difference": 0.02, "mean_absolute_difference_as_percent_of_the_mean_size": 0.0, "mean_absolute_difference_in_changes_between_members_as_percent_of_their_mean_size": 21.3}}}, {"quantity": "shift from the substrate's own line, of a surface atom that the species has changed, in eV", "methods_and_checks": ["Plane-wave PAW DFT in VASP 6.6.1, as the difference of total energies with and without a core hole, corrected on a surface for the hole's periodic images. Each functional takes the same structure, which r²SCAN+rVV10 in our DFT code relaxed, mostly from a learned potential's proposal. Each element's binding energies are tied to one measured line, so the functionals' agreement on their size shows little, and it's their changes between members that test them. The runs have a frozen core, and on our test molecules r²SCAN's 2p shifts of Al, Si, P and S were on average 6 to 7% larger than all-electron PySCF's, by up to 0.6 eV, and some metals' were off by as large a share or more. A small shift whose initial- and final-state parts nearly cancel can be off by a larger one. A member with unlike atoms of an element gives the sort that its note names. Unless the quantity names an element, that atom can be of another element from one member to the next, as the one that binds comes first. Outside metals each face has its own zero, its vacuum level, so a change of binding energy between faces includes that of their potentials, and spectra wouldn't show it as it stands. Members can differ in their site and coverage, and their own records have the known errors."], "members": [{"member": "H₂O", "note": "1s of surface O bonded to Si, and to V of the species; its sort is unchecked against measurements", "r²SCAN": -0.39, "HSE06": -0.37, "PBEsol": -0.35}, {"member": "NH₃", "note": "1s of surface O bonded to Si, and to V of the species; its sort is unchecked against measurements", "r²SCAN": -0.45, "HSE06": -0.43, "PBEsol": -0.4}], "agreement": {"margin": 0.1, "all methods": {"on_each_member's_sign": {"agree": 2, "disagree": 0}, "on_each_pair's_order": {"agree": 0, "disagree": 0, "too_close_to_tell": 1}}, "HSE06 against r²SCAN": {"on_each_member's_sign": {"agree": 2, "disagree": 0}, "on_each_pair's_order": {"agree": 0, "disagree": 0, "too_close_to_tell": 1}, "mean_difference": 0.02, "mean_absolute_difference_as_percent_of_the_mean_size": 4.8, "mean_absolute_difference_in_changes_between_members_as_percent_of_their_mean_size": null}, "PBEsol against r²SCAN": {"on_each_member's_sign": {"agree": 2, "disagree": 0}, "on_each_pair's_order": {"agree": 0, "disagree": 0, "too_close_to_tell": 1}, "mean_difference": 0.045, "mean_absolute_difference_as_percent_of_the_mean_size": 10.7, "mean_absolute_difference_in_changes_between_members_as_percent_of_their_mean_size": null}}}]}